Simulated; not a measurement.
{"formula": "CH2N4O", "space_group": "P4_12_12", "property": "Bader charges", "method": {"name": "r²SCAN+rVV10, with Bader's analysis of the density", "program": "our DFT code", "known_error": "In our tests on over 100 crystals, our DFT code's and VASP's mean charges of an element differed by 0.01 e in the median, and by about 0.3 e at most, in perchlorates, where our DFT code's match a calculation with all the electrons."}, "notes": ["Sites are numbered by element in the order of the structure's list, and are given only where an element's atoms differ by 0.05 e or more.", "A Bader charge is not an oxidation state: in a salt it's usually smaller, and in an alloy it also counts how the atoms share the space.", "Our own script averages the atoms' charges, and gives any maximum of the density on a bond between two like atoms of a non-metal or metalloid to those atoms.", "The remaining notes are on the crystal's structure and ground state.", "In a crystal of molecules, the gap in r²SCAN+rVV10 was typically 35 to 45% narrower than by G₀W₀ in our tests."], "values": {"mean_charges_e": {"C": 1.99, "H": 0.56, "O": -1.28, "N": -0.46}, "charges_of_unlike_sites_e": {"N1": -0.87, "N2": -0.05}, "mean_basin_volumes_Å3": {"C": 3.9, "H": 2.2, "O": 17.8, "N": 13.1}}, "structure": {"cell": {"a": 5.369, "c": 10.965}, "sites": [["C", "4a", 0.0156, 0.0156, 0], ["H", "8b", 0.1348, 0.7344, 0.1271], ["O", "4a", 0.1799, 0.1799, 0], ["N", "8b", 0.0119, 0.7959, 0.0608], ["N", "8b", 0.1707, 0.7001, 0.7871]], "relaxed_in": "r²SCAN+rVV10", "starting_structure": "a measured one from the Crystallography Open Database"}, "ground_state": {"method": "r²SCAN+rVV10", "program": "our DFT code", "energy_above_hull_meV_per_atom": 272, "magnetic_order": "none"}, "notes_on_the_results": {"notes": ["The remaining notes are on the crystal's structure and ground state.", "Its volume ends 6% smaller than in the measured structure from which it began. The calculation leaves out thermal and zero-point expansion."]}, "run_times": {"this_property": ["Our DFT code, r²SCAN+rVV10 single point with Bader charges (32 atoms, 128 k-points): 13 s on 16 vCPUs (AMD EPYC)."]}}